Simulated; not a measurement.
{"formula": "Cs2AgVS4", "space_group": "Fddd", "property": "the gap in a hybrid made for molecules, with unscreened exchange at long range", "method": {"name": "a long-range corrected hybrid, starting from the crystal as relaxed in r²SCAN+rVV10", "program": "dft", "settings": {"hybrid": "CAM-B3LYP"}, "run_in": "CAM-B3LYP", "as_run": ["The DFT code calculated the crystal as relaxed in r²SCAN+rVV10, with no atom moved, in CAM-B3LYP, which has 19% exact exchange at short range and 65% at long range, with parameters fitted to molecules."], "in_general": "CAM-B3LYP (Yanai et al., 2004) and LC-ωPBE (Vydrov and Scuseria, 2006) lack a crystal's screening. Spin–orbit coupling and zero-point motion are left out. Allowing for those, in our tests CAM-B3LYP's gaps were 1 to 3 eV too wide in semiconductors and main-group oxides, and LC-ωPBE's 4 to 5, reaching 5 and 7 with partly filled d shells. CAM-B3LYP was within about 1 eV in alkali halides and alkaline-earth fluorides. The DFT code gives the levels and the moments. Our own scripts find the band edges, taking levels between the k-mesh's points from a like hybrid of shorter range."}, "notes": ["The DFT code calculated the crystal as relaxed in r²SCAN+rVV10, with no atom moved, in CAM-B3LYP, which has 19% exact exchange at short range and 65% at long range, with parameters fitted to molecules."], "structure": {"origin_choice": 2, "cell": {"a": 5.812, "b": 13.916, "c": 23.981}, "sites": [["Cs", "16g", 0.125, 0.125, 0.4448], ["Ag", "8a", 0.125, 0.125, 0.125], ["V", "8b", 0.125, 0.125, 0.625], ["S", "32h", 0.0799, 0.2823, 0.9283]], "relaxed_in": "r²SCAN+rVV10", "starting_structure": "a measured one from the Crystallography Open Database"}, "values": {"band_gap_by_CAM-B3LYP_in_eV": 5.2}, "notes_on_the_results": {"notes": ["Band gap (CAM-B3LYP): 5.20 eV, indirect, from a point near k = (0.52, 0, 0.05) to the zone-boundary point k = (0, 1, 0). The least direct gap is 5.43 eV, at a point near k = (0.52, 0, 0.05). r²SCAN+rVV10's own gap is 1.61 eV, from a point near k = (0.52, 0, 0.05) to Γ, and its least direct gap is 1.79 eV. Here k is in the reciprocal axes of the conventional cell."]}, "run_times": {"this_calculation": ["CAM-B3LYP single point (16 atoms, 24 k-points): 77 s on 16 vCPUs (AMD EPYC).", "The DFT code, double-range-separated hybrid single point with band energies (16 atoms, 24 k-points, bands at 1 k-point): 98 s on 16 vCPUs (AMD EPYC).", "Together these used 47 vCPU-minutes."]}}